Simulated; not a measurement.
{"formula": "TiCr3Al2C2", "space_group": "P3m1", "property": "surface energy and work function", "of": {"face": "(1 0 -1 1)", "terminations": ["Al, with Cr at 0.40 Å and C at 1.04 Å beneath it as cut", "Ti, with C at 1.05 Å beneath it as cut"]}, "method": {"name": "r²SCAN on a slab", "program": "dft", "known_error": "In our r²SCAN tests on four faces of Fe and Ni, work functions were 0.25 to 1.0 eV too low, and Fe's mean surface energy matched measurement; other magnets' are untested."}, "notes": ["The slab was started in the crystal's magnetic order, and no other was tried at the face.", "The surface stress is rough: in our test on one face of a metal, it went from 0.8 to 1.9 N/m with the mesh and the thickness.", "The moments are sizes, for each element's outermost atoms, however deep those lie. Each is within a sphere whose radius is about 0.4 of its atom's shortest bond, so a change in that bond at the face changes the value by that alone.", "The cut isn't flat, but goes round some atoms.", "The slab's two sides differ, so its energy and stress are their means, and any pair of numbers is in the order of the terminations.", "The slab is bare and stoichiometric. A learned potential (PET-OMat) chose its cut and starting positions, from which r²SCAN relaxed it, with its middle held. A reconstruction may have been missed, and no other thickness was tried.", "The remaining notes are on the crystal's structure and ground state.", "r²SCAN puts the magnetic metals Cr, Fe and Co too low in energy beside many of their compounds, so one that has been made can seem unstable, most of all where that element is among its competing phases.", "r²SCAN can give a metal moments that are too large, or that the real one lacks, and can choose the wrong order."], "caution": "Some of these results are doubtful; see the notes after them.", "structure": {"cell": {"a": 2.902, "c": 13.006}, "sites": [["Ti", "1a", 0, 0, 0], ["Cr", "1a", 0, 0, 0.3355], ["Cr", "1b", "1/3", "2/3", 0.5004], ["Cr", "1b", "1/3", "2/3", 0.8244], ["Al", "1a", 0, 0, 0.6615], ["Al", "1b", "1/3", "2/3", 0.1765], ["C", "1c", "2/3", "1/3", 0.4169], ["C", "1c", "2/3", "1/3", 0.9054]], "relaxed_in": "r²SCAN", "starting_structure": "a calculated one from the Materials Project", "slab": {"atoms": 80, "thickness_A": 12.3, "surface_cell": {"a": 5.82, "b": 13.32, "gamma": 84.0}}}, "values": {"mean_surface_energy_J_per_m2": 2.08, "work_function_eV": [4.47, 4.11], "mean_tensile_surface_stress_averaged_over_directions_N_per_m": 1.3, "outer_atoms_move_out_from_slab_middle_A": [{"Al": -0.11}, {"Ti": 0.01}], "moment_within_spheres_of_topmost_atoms_μB": [{"Cr": 2.34}, {"Cr": 2.12}], "their_moment_within_spheres_in_the_crystal_μB": [{"Cr": 1.44}, {"Cr": 1.08}]}, "ground_state": {"method": "r²SCAN", "program": "dft", "energy_above_hull_meV_per_atom": 96, "magnetic_order": "antiferromagnetic"}, "notes_on_the_results": {"notes": ["The final run leaves forces of up to 0.29 eV/Å, so the slab isn't fully relaxed.", "The cut breaks 20.7 Cr–Cr (2.68 to 2.91 Å), 10.4 Al–Al (2.89 to 2.91 Å), 7.8 Cr–Al (2.67 to 2.71 Å), 7.8 Cr–C (1.96 to 1.98 Å), 5.2 Ti–Al (2.84 Å), 5.2 Ti–Cr (2.83 to 2.84 Å), 5.2 Ti–Ti (2.89 to 2.91 Å) and 2.6 Ti–C (2.08 Å) bonds per nm², for the two new faces together.", "The remaining notes are on the crystal's structure and ground state.", "In its magnetic order, a distortion strains the crystal by up to 0.6% and shifts atoms by up to 0.03 Å, which is averaged out in the structure that is given."]}, "run_times": {"this_property": ["The learned potential PET-OMat, first guess at the structure, which DFT may not use (16 atoms): 10 s on 4 vCPUs (AMD EPYC).", "The learned potential PET-OMat, screening and relaxations of candidate slabs, 4 runs: from 49 s (at most 96 atoms, 1 face) to 4.0 min (at most 96 atoms, 12 faces) on 16 vCPUs (AMD EPYC), summing to 8.3 min.", "r²SCAN relaxation in a fixed cell, 3 runs (spin-polarised, cell with vacuum): from 49 s (16 atoms, 104 k-points, 5 steps) to 7.5 min (80 atoms, 21 k-points, 6 steps) on 16 vCPUs (Intel Xeon), summing to 14 min.", "r²SCAN single point, 6 runs (spin-polarised): from 67 s (16 atoms, 209 k-points, cell with vacuum) to 9.6 min (80 atoms, 50 k-points, cell with vacuum) on 16 vCPUs, summing to 24 min.", "Together these used 12 vCPU-hours.", "These runs were for 3 cuts of its faces together."]}}